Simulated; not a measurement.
{"reaction": "[Cu(C₁₀H₁₃N₂O₈)(H₂O)]²⁻ ⇌ [Cu(C₁₀H₁₂N₂O₈)(H₂O)]³⁻ + H⁺", "what": "Loss of a proton from Cu(I) with 1 × ethylenediaminetetraacetate, at a net charge of −2", "ligand": {"name": "ethylenediaminetetraacetate", "as_a_neutral_molecule": "C₁₀H₁₆N₂O₈", "SMILES_without_its_movable_protons,_and_with_its_donors_numbered": "[O-:3]C(=[O:7])C[N:1](CC([O-:4])=[O:8])CC[N:2](CC([O-:5])=[O:9])CC([O-:6])=[O:10]"}, "about": "An equilibrium in water at 25 °C and infinite dilution, of the sort that decides what wet etches, cleans and polishes dissolve and keep in solution. A complex here has one central atom, and is given in its lowest form found, with whatever number of bound waters that has. Ions and ligands are crossed to fill series, so many of these species would really precipitate, polymerise or react further, or form too slowly to be seen, and none of that is considered.", "series": ["Loss of a proton from M(I) with 1 × ethylenediaminetetraacetate, at a net charge of −2", "Loss of a proton from Cu(I) with 1 × L, at a net charge of −2", "Loss of a proton from Cu(I) with n × ethylenediaminetetraacetate, at a net charge of +2 − 4n", "Loss of a proton from Cu(I) with 1 × ethylenediaminetetraacetate, at a net charge of q"], "method": {"solvent": "There are two models of the water, both inside a continuum. The fuller one gives each solute 12 explicit outer waters, beyond any that are bound to its centre. The other has no outer waters. The continuum has no hydrogen bonds, and hydrates small or highly charged ions too weakly, so without outer waters a reaction that neutralises charge is often too favourable by many powers of ten.", "structures": "The learned potential OrbMol-v2, with a cheap continuum and corrections from DFT, searched the number of bound waters, the donors, the protons' places, the shape and the conformation. The lowest forms were then relaxed in B3LYP-D4 by PySCF, in C-PCM water with SMD's radii, with def2-SVP on H to F, def2-TZVP on heavier atoms (less the main groups' f functions), and diffuse functions on N, chalcogens and halogens. They were ranked by their free energy in ωB97M-V, the main method, less 8 kJ/mol for each bound water, which is our estimate of its gain from outer waters. The lowest was given outer waters, as were any close second and any likely form with one or two more bound waters, which may last only among outer ones. The lowest of those was then taken, by that method and the potential's vibrations, or by DFT's own where those were in doubt. It's used in every method. The model with no outer waters uses the form from which that cluster was begun, which needn't be its own lowest. Except under its clusters, a species is described below as it is with no outer waters.", "outer_waters": "The learned potential searched about 250 arrangements of the outer waters on that form, and B3LYP-D4 relaxed the whole of the likeliest cluster in which the solute keeps its protons and ligands. Its vibrations are from one-sided differences of DFT's forces, less the potential's estimate of their anharmonic error. A solute X has the chemical potential of X(H₂O)₁₂, less that of (H₂O)₁₂ at a twelfth of the liquid's concentration. One minimum so stands for the liquid's many arrangements. Bound waters may come off as it relaxes, which leaves more than 12 outer ones, and those further ones are subtracted at water's own chemical potential. The solute's conformation isn't searched again among the waters, so it may keep an inner hydrogen bond that they would really open. A free ligand, or an ion with only water's ligands, usually has the mean of two or three independent searches. Any CCSD(T) value with outer waters is ωB97M-V's, plus what CCSD(T) changes in the reaction without them, in which each proton is for this counted as H₃O⁺ less H₂O. There is none if a species has another form among the waters.", "free_energies": "All methods share the terms for nuclear motion: a rigid rotor with B3LYP-D4's unscaled harmonic vibrations, from differences of its forces, with Grimme's free-rotor entropy for modes under about 100 cm⁻¹. Small imaginary wavenumbers, which waters' nearly free turns often give, count as real. The terms include the spin's multiplicity and the symmetry number, which for a complex and its clusters is that of its donors on the nearest ideal polyhedron, halved if it's chiral and its ligand isn't. A linear complex has the whole molecule's, if that is larger. Other forms, conformers and orbital degeneracy aren't counted. Solutes are at 1 mol/L, and water is the pure liquid.", "energies": "Final energies are single points by PySCF, in the def2-TZVPD basis with density fitting, in SMD's continuum of water at 25 °C, with SMD18's radii for Br and I and at least 2 Å for each metal. Elements past Kr have def2's scalar-relativistic core potentials, and there is no other relativity, no spin–orbit coupling and no counterpoise correction. The second continuum is C-PCM, with 1.2 times the van der Waals radii (1.32 Å for H, and at least 2.4 Å for metals) and no surface tensions. The values in a vacuum are on the same structures. There most ions with two or more negative charges don't bind their last electrons, which only the basis holds in.", "water": "With outer waters, a water molecule's chemical potential is the step from (H₂O)₁₂ to (H₂O)₁₃, by the means of about 16 searches of each. Without them, it's that of one molecule in the continuum, at 55.34 mol/L.", "protons": "With outer waters, the proton's chemical potential is calculated, as the step from (H₂O)₁₂ to H⁺(H₂O)₁₂. Without them it isn't calculated: its hydration free energy is −1112.5 kJ/mol, which Tissandier and colleagues derived from measurements (as given by Kelly, Cramer and Truhlar, J. Phys. Chem. B 111, 408).", "properties": "Charges, spins and Wiberg's bond orders are of ωB97M-V's orbitals in SMD, in intrinsic atomic orbitals that are built on the free atoms' Hartree–Fock orbitals. The frontier levels are that calculation's too, where the lowest empty one is often a diffuse state, and the dipole is about the centre of mass.", "tests": "Of 464 species that were searched again with twice the starts, 13 came out over 14 kJ/mol lower with outer waters, which is 2.5 powers of ten in a constant, and 13 as much higher. The largest fall was 25 kJ/mol. Of 925 searches of outer waters on ions that had several, 1 ended over 25 kJ/mol above their middle one, or the lower of two. Such a stray is left out, but wouldn't be noticed in a complex with a ligand, which nearly always has only one. In 189 reactions with no outer waters, ωB97M-V/def2-QZVPPD was 2.9 kJ/mol from the main method on average (4.2% of their free energies' mean size). In 189 reactions with no outer waters, ωB97M-V by Psi4 was 0.9 kJ/mol from the main method on average (1.3% of their free energies' mean size).", "runs": "The runs below include those on rival forms, whose warnings needn't apply to the forms that are used."}, "results": [{"model": "with 12 outer waters", "equation": "[Cu(C₁₀H₁₃N₂O₈)(H₂O)]²⁻ ⇌ [Cu(C₁₀H₁₂N₂O₈)(H₂O)]³⁻ + H⁺", "known_error": "Against 183 pKa values of complexes and oxoacids that were measured, or follow from measured constants, ωB97M-V's values with 12 outer waters were 1.6 powers of ten off on average (26% of their mean size), with a mean error of −0.3. The other methods' average misses were: PBE0-D3(BJ) 2.2, r²SCAN-D4 2.6, CCSD(T) 2.1 (on 81). Between like-charged cases that differ only in the ion or the ligand, the 1548 changes were off by 55% of their measured mean size, and 90% of the 1221 of a power of ten or more had the right sign. Within one oxidation state, the 563 changes were off by 80% of their measured mean size, and 85% of the 362 of a power of ten or more had the right sign. The check of ωB97M-V, whose marks were 2 powers of ten, 50% and 85%, was missed. For the 5 with this case's charges, the mean error was −0.5, with a standard deviation of 1.5. For the 2 with this ion, the mean error was +0.0. For the 13 with this ligand, the mean error was −0.3, with a standard deviation of 1.9.", "scatter": "Independent searches of one solute's outer waters scatter by about 6 kJ/mol, which here is a standard deviation of about 1.4 in the value.", "pKa": {"ωB97M-V": 8.4, "PBE0-D3(BJ)": 7.8, "r²SCAN-D4": 9.8}, "agreement": "The 3 methods agree in sign, and span 2.0, or 24% of ωB97M-V's value. They share the structures and the model of the water, whose errors aren't in that spread."}, {"model": "with no outer waters", "equation": "[Cu(C₁₀H₁₃N₂O₈)(H₂O)]²⁻ ⇌ [Cu(C₁₀H₁₂N₂O₈)(H₂O)]³⁻ + H⁺", "known_error": "Against 184 pKa values of complexes and oxoacids that were measured, or follow from measured constants, ωB97M-V's values with no outer waters were 3.7 powers of ten off on average (61% of their mean size), with a mean error of −1.6. The other methods' average misses were: PBE0-D3(BJ) 3.7, r²SCAN-D4 3.6, LC-ωPBE-D3(BJ) 3.8, CCSD(T) 4.3 (on 98). Between like-charged cases that differ only in the ion or the ligand, the 1583 changes were off by 91% of their measured mean size, and 87% of the 1256 of a power of ten or more had the right sign. Within one oxidation state, the 564 changes were off by 118% of their measured mean size, and 85% of the 363 of a power of ten or more had the right sign. The check of ωB97M-V, whose marks were 2 powers of ten, 50% and 85%, was missed. For the 5 with this case's charges, the mean error was +6.5, with a standard deviation of 2.2. For the 2 with this ion, the mean error was −2.2. For the 13 with this ligand, the mean error was +0.3, with a standard deviation of 4.3.", "pKa": {"ωB97M-V": 8.8, "PBE0-D3(BJ)": 12.2, "r²SCAN-D4": 12.2, "LC-ωPBE-D3(BJ)": 12.4}, "agreement": "The 4 methods agree in sign, and span 3.6, or 41% of ωB97M-V's value. They share the structures and the model of the water, whose errors aren't in that spread.", "in_another_continuum": {"ωB97M-V in C-PCM": 10.4}}], "free_energy's_parts_kJ_per_mol": {"ωB97M-V energy in a vacuum": 1892.5, "ωB97M-V SMD solvation": -671.5, "the protons' cited hydration": -1112.5, "B3LYP-D4 nuclear motion, with spin and symmetry": -58.0, "total with no outer waters": 50.5, "ωB97M-V change to the model with outer waters": -2.8, "total with 12 outer waters": 47.7}, "second_search": {"about": "The species were searched again, with twice the starts and other random numbers, and their outer waters once more. The record's other values are the first search's.", "equation": "[Cu(C₁₀H₁₃N₂O₈)(H₂O)]²⁻ ⇌ [Cu(C₁₀H₁₂N₂O₈)(H₂O)]³⁻ + H⁺", "ωB97M-V's pKa": {"with 12 outer waters": 8.6, "with no outer waters": 9.4}, "ωB97M-V_free_energy_above_the_first_search's_form_with_no_outer_waters_kJ_per_mol": {"[Cu(C₁₀H₁₃N₂O₈)(H₂O)]²⁻": -2.8, "[Cu(C₁₀H₁₂N₂O₈)(H₂O)]³⁻": 0.3}}, "species": [{"species": "[Cu(C₁₀H₁₃N₂O₈)(H₂O)]²⁻", "spin": "singlet", "coordination_number": 4, "shape": "distorted tetrahedral", "bonds_to_the_centre": [{"donor": "carboxyl O of C₁₀H₁₃N₂O₈", "B3LYP-D4_lengths_Å": [2.073, 2.158], "ωB97M-V_bond_orders": [0.14, 0.11]}, {"donor": "amine N of C₁₀H₁₃N₂O₈", "B3LYP-D4_lengths_Å": [2.275], "ωB97M-V_bond_orders": [0.07]}, {"donor": "H₂O", "B3LYP-D4_lengths_Å": [2.054], "ωB97M-V_bond_orders": [0.15]}], "ωB97M-V_charges_e": {"Cu": 0.73, "C₁₀H₁₃N₂O₈": -2.66, "H₂O": -0.08}, "the_ligands'_movable_protons_are_on": {"amine N": 1}, "most_positive_proton": {"on": "O", "ωB97M-V_charge_e": 0.385, "B3LYP-D4_bond_length_Å": 0.989}, "ωB97M-V_levels_eV": {"highest filled": -7.869, "lowest empty": 0.878}, "ωB97M-V_dipole_D": 16.11, "ωB97M-V_SMD_solvation_energy_kJ_per_mol": -767.5, "B3LYP-D4_zero_point_energy_kJ_per_mol": 720.1, "symmetry_number": 0.5, "searched": {"relaxations by the learned potential": 396, "constitutions ranked by DFT": 32, "forms that DFT began to relax": 9}, "other_forms": [{"form": "[Cu(C₁₀H₁₃N₂O₈)]²⁻", "spin": "singlet", "shape": "tetrahedral", "donors": {"carboxyl O of C₁₀H₁₃N₂O₈": 3, "amine N of C₁₀H₁₃N₂O₈": 1}, "the_ligands'_movable_protons_are_on": {"amine N": 1}, "free_energy_above_it_with_no_outer_waters_kJ_per_mol": {"ωB97M-V": -4.4, "PBE0-D3(BJ)": -1.5, "r²SCAN-D4": 2.2, "LC-ωPBE-D3(BJ)": -6.5}}], "B3LYP-D4_harmonic_wavenumbers_cm⁻¹": "29 36 40 53 58 64 67 74 86 90 103 127 132 169 181 187 203 211 228 245 255 311 319 333 339 356 407 427 431 500 515 534 576 585 604 622 635 648 696 708 727 738 823 832 859 905 917 922 931 934 961 970 984 1004 1016 1059 1068 1075 1096 1142 1178 1224 1231 1277 1294 1301 1320 1342 1346 1357 1362 1383 1386 1404 1411 1412 1417 1422 1436 1445 1449 1451 1454 1460 1465 1574 1596 1607 1618 1647 3008 3014 3021 3089 3102 3104 3107 3109 3131 3166 3168 3170 3173 3237 3384", "B3LYP-D4_atoms_Å": "Cu 0.000 0.000 0.000; O -0.387 -1.235 1.726; C -1.158 -2.131 2.172; O -1.105 -2.640 3.314; C -2.304 -2.629 1.279; N -2.132 -2.247 -0.155; C -3.434 -2.183 -0.885; C -4.323 -1.005 -0.454; O -3.801 -0.076 0.224; O -5.510 -1.063 -0.843; C -1.129 -3.144 -0.839; C -0.472 -2.502 -2.048; N 0.468 -1.410 -1.723; C 1.731 -1.954 -1.195; C 2.630 -0.921 -0.499; O 3.860 -1.151 -0.473; O 2.071 0.080 0.053; C 0.771 -0.631 -2.937; C -0.379 0.130 -3.617; O -1.413 0.453 -2.963; O -0.185 0.417 -4.826; H -2.398 -3.721 1.334; H -3.233 -2.179 1.650; H -3.953 -3.138 -0.734; H -3.220 -2.069 -1.956; H -0.388 -3.429 -0.085; H -1.670 -4.050 -1.139; H 0.050 -3.305 -2.600; H -1.241 -2.107 -2.723; H 1.508 -2.714 -0.430; H 2.310 -2.456 -1.991; H 1.228 -1.288 -3.701; H 1.527 0.129 -2.683; O -1.552 1.262 -0.470; H -1.733 -1.290 -0.149; H -1.533 1.034 -1.442; H -2.393 0.851 -0.153", "forms_compared_with_outer_waters": {"about": "Each is from its own search, and as DFT left it. Their free energies are by ωB97M-V and the learned potential's vibrations, and are unsure by about 10 kJ/mol. ", "forms": [{"form": "[Cu(C₁₀H₁₃N₂O₈)(H₂O)]²⁻", "spin": "singlet", "shape": "tetrahedral", "donors": {"carboxyl O of C₁₀H₁₃N₂O₈": 2, "amine N of C₁₀H₁₃N₂O₈": 1, "H₂O": 1}, "the_ligands'_movable_protons_are_on": {"amine N": 1}, "free_energy_kJ_per_mol": 0}, {"form": "[Cu(C₁₀H₁₃N₂O₈)]²⁻", "spin": "singlet", "shape": "seesaw", "donors": {"carboxyl O of C₁₀H₁₃N₂O₈": 3, "amine N of C₁₀H₁₃N₂O₈": 1}, "the_ligands'_movable_protons_are_on": {"amine N": 1}, "free_energy_kJ_per_mol": 15}]}, "its_clusters_with_outer_waters": [{"hydrogen_bonds_given_to_the_outer_waters": 1, "hydrogen_bonds_taken_from_them": 11, "ωB97M-V_charge_on_them_e": -0.64, "B3LYP-D4_bonds_to_the_centre_Å": {"carboxyl O of C₁₀H₁₃N₂O₈": [2.107, 2.224], "amine N of C₁₀H₁₃N₂O₈": [2.168], "H₂O": [2.031]}, "ωB97M-V_chemical_potential_less_that_with_no_outer_waters_kJ_per_mol": -37.2}], "the_first_cluster's_B3LYP-D4_atoms_Å": "Cu 0.000 0.000 0.000; O -0.060 -0.513 2.163; C -0.824 -1.149 2.942; O -0.741 -1.185 4.193; C -2.002 -1.928 2.350; N -1.874 -2.170 0.883; C -3.189 -2.484 0.247; C -4.070 -1.247 0.044; O -3.638 -0.125 0.415; O -5.177 -1.474 -0.508; C -0.812 -3.200 0.587; C -0.232 -3.067 -0.810; N 0.561 -1.830 -1.018; C 1.945 -2.023 -0.544; C 2.719 -0.723 -0.307; O 3.952 -0.808 -0.105; O 2.056 0.361 -0.284; C 0.564 -1.438 -2.444; C -0.734 -0.788 -2.935; O -1.814 -1.064 -2.357; O -0.622 -0.002 -3.924; H -2.108 -2.902 2.845; H -2.913 -1.343 2.525; H -3.707 -3.222 0.874; H -3.004 -2.934 -0.735; H -0.035 -3.088 1.351; H -1.278 -4.185 0.715; H 0.398 -3.955 -0.991; H -1.035 -3.088 -1.552; H 1.921 -2.543 0.425; H 2.520 -2.663 -1.238; H 0.768 -2.315 -3.090; H 1.378 -0.724 -2.613; O -1.432 1.437 -0.110; H -1.550 -1.273 0.462; H -1.499 1.792 -1.042; H -2.274 0.962 0.066; O -7.218 0.329 -0.740; H -7.447 0.357 -1.682; H -6.482 -0.331 -0.677; O 2.053 0.857 3.329; H 1.998 0.469 4.229; H 1.320 0.403 2.851; O 4.499 0.967 2.069; H 4.392 0.395 1.279; H 3.639 0.876 2.545; O -4.298 -0.524 -3.162; H -3.354 -0.710 -2.896; H -4.826 -0.883 -2.427; O -2.817 0.355 -5.556; H -2.040 0.237 -4.956; H -3.570 0.088 -5.002; O -1.594 2.361 -2.616; H -2.576 2.353 -2.738; H -1.267 1.622 -3.170; O -4.332 2.179 -2.780; H -4.615 2.256 -1.834; H -4.362 1.203 -2.954; O -5.147 2.120 -0.150; H -4.582 1.351 0.105; H -6.009 1.686 -0.335; O 1.380 -0.442 5.714; H 0.609 -0.739 5.165; H 1.891 -1.247 5.887; O 2.718 2.833 0.524; H 3.401 2.634 1.189; H 2.525 1.932 0.157; O 0.076 3.332 1.437; H 1.000 3.152 1.157; H -0.468 2.686 0.944; O -6.179 3.365 -4.427; H -7.040 3.238 -4.001; H -5.532 2.935 -3.815"}, {"species": "[Cu(C₁₀H₁₂N₂O₈)(H₂O)]³⁻", "spin": "singlet", "coordination_number": 5, "shape": "distorted trigonal bipyramidal", "bonds_to_the_centre": [{"donor": "carboxyl O of C₁₀H₁₂N₂O₈", "B3LYP-D4_lengths_Å": [2.155, 2.37], "ωB97M-V_bond_orders": [0.12, 0.08]}, {"donor": "amine N of C₁₀H₁₂N₂O₈", "B3LYP-D4_lengths_Å": [2.219, 2.333], "ωB97M-V_bond_orders": [0.08, 0.07]}, {"donor": "H₂O", "B3LYP-D4_lengths_Å": [2.157], "ωB97M-V_bond_orders": [0.12]}], "ωB97M-V_charges_e": {"Cu": 0.69, "C₁₀H₁₂N₂O₈": -3.58, "H₂O": -0.11}, "most_positive_proton": {"on": "O", "ωB97M-V_charge_e": 0.376, "B3LYP-D4_bond_length_Å": 0.993}, "ωB97M-V_levels_eV": {"highest filled": -6.985, "lowest empty": 0.997}, "ωB97M-V_dipole_D": 13.63, "ωB97M-V_SMD_solvation_energy_kJ_per_mol": -1439.0, "B3LYP-D4_zero_point_energy_kJ_per_mol": 681.2, "symmetry_number": 0.5, "searched": {"relaxations by the learned potential": 1188, "constitutions ranked by DFT": 85, "forms that DFT began to relax": 17}, "other_forms": [{"form": "[Cu(C₁₀H₁₂N₂O₈)]³⁻", "spin": "singlet", "shape": "trigonal bipyramidal", "donors": {"carboxyl O of C₁₀H₁₂N₂O₈": 3, "amine N of C₁₀H₁₂N₂O₈": 2}, "free_energy_above_it_with_no_outer_waters_kJ_per_mol": {"ωB97M-V": -6.0, "PBE0-D3(BJ)": -4.7, "r²SCAN-D4": -2.6, "LC-ωPBE-D3(BJ)": -11.1}}, {"form": "[Cu(C₁₀H₁₂N₂O₈)(H₂O)]³⁻", "spin": "singlet", "shape": "trigonal bipyramidal", "donors": {"amine N of C₁₀H₁₂N₂O₈": 2, "carboxyl O of C₁₀H₁₂N₂O₈": 2, "H₂O": 1}, "free_energy_above_it_with_no_outer_waters_kJ_per_mol": {"ωB97M-V": 4.1, "PBE0-D3(BJ)": 3.5, "r²SCAN-D4": 2.6, "LC-ωPBE-D3(BJ)": 3.2}}], "B3LYP-D4_harmonic_wavenumbers_cm⁻¹": "22 35 41 45 58 66 70 76 84 95 97 120 129 157 178 182 206 212 225 235 253 264 318 340 348 354 404 418 439 498 520 532 583 597 604 639 656 667 717 724 736 754 822 840 850 862 922 930 932 937 978 989 999 1016 1018 1044 1074 1126 1141 1151 1204 1270 1276 1278 1286 1304 1307 1349 1355 1362 1364 1389 1415 1417 1423 1425 1432 1445 1447 1451 1453 1458 1468 1565 1570 1575 1584 1634 2975 2984 2994 2996 2996 2999 3077 3086 3091 3094 3096 3116 3257 3279", "B3LYP-D4_atoms_Å": "Cu 0.000 0.000 0.000; O -2.713 1.048 -1.570; C -3.314 -0.058 -1.690; O -4.458 -0.189 -2.200; C -2.620 -1.361 -1.257; N -1.789 -1.312 -0.047; C -1.143 -2.619 0.129; C 0.034 -2.874 -0.828; O 0.657 -1.878 -1.289; O 0.327 -4.080 -1.051; C -2.584 -0.932 1.135; C -1.730 -0.430 2.296; N -0.947 0.780 1.984; C 0.162 0.927 2.923; C 1.361 0.009 2.640; O 1.524 -0.427 1.462; O 2.145 -0.214 3.598; C -1.810 1.962 1.977; C -1.170 3.296 1.552; O -1.699 4.331 2.034; O -0.205 3.304 0.733; H -3.401 -2.138 -1.151; H -1.983 -1.662 -2.104; H -1.874 -3.444 0.029; H -0.724 -2.684 1.144; H -3.195 -1.784 1.490; H -3.290 -0.147 0.833; H -2.396 -0.249 3.163; H -1.030 -1.218 2.606; H -0.160 0.781 3.972; H 0.560 1.951 2.855; H -2.636 1.794 1.269; H -2.273 2.117 2.971; O -0.133 1.659 -1.373; H -0.146 2.317 -0.629; H -1.092 1.444 -1.520", "forms_compared_with_outer_waters": {"about": "Each is from its own search, and as DFT left it. Their free energies are by ωB97M-V and the learned potential's vibrations, and are unsure by about 10 kJ/mol. ", "forms": [{"form": "[Cu(C₁₀H₁₂N₂O₈)(H₂O)]³⁻", "spin": "singlet", "shape": "tetrahedral", "donors": {"amine N of C₁₀H₁₂N₂O₈": 2, "carboxyl O of C₁₀H₁₂N₂O₈": 1, "H₂O": 1}, "free_energy_kJ_per_mol": 0}, {"form": "[Cu(C₁₀H₁₂N₂O₈)]³⁻", "spin": "singlet", "shape": "trigonal bipyramidal", "donors": {"carboxyl O of C₁₀H₁₂N₂O₈": 3, "amine N of C₁₀H₁₂N₂O₈": 2}, "free_energy_kJ_per_mol": 23}]}, "its_clusters_with_outer_waters": [{"its_form_in_this_cluster": {"form": "[Cu(C₁₀H₁₂N₂O₈)(H₂O)]³⁻", "spin": "singlet", "shape": "tetrahedral", "donors": {"amine N of C₁₀H₁₂N₂O₈": 2, "carboxyl O of C₁₀H₁₂N₂O₈": 1, "H₂O": 1}}, "hydrogen_bonds_given_to_the_outer_waters": 0, "hydrogen_bonds_taken_from_them": 13, "ωB97M-V_charge_on_them_e": -0.93, "B3LYP-D4_bonds_to_the_centre_Å": {"carboxyl O of C₁₀H₁₂N₂O₈": [2.13], "amine N of C₁₀H₁₂N₂O₈": [2.148, 2.272], "H₂O": [2.132]}, "ωB97M-V_chemical_potential_less_that_with_no_outer_waters_kJ_per_mol": -47.1}], "the_first_cluster's_B3LYP-D4_atoms_Å": "Cu 0.000 0.000 0.000; O -1.918 1.756 -1.915; C -2.875 0.968 -1.671; O -4.072 1.348 -1.529; C -2.596 -0.541 -1.573; N -1.900 -0.945 -0.334; C -1.582 -2.379 -0.388; C -0.348 -2.759 -1.208; O 0.336 -1.864 -1.763; O -0.090 -4.002 -1.236; C -2.702 -0.635 0.872; C -1.850 -0.518 2.133; N -0.834 0.549 2.040; C 0.254 0.324 2.990; C 1.244 -0.752 2.535; O 1.422 -0.916 1.295; O 1.869 -1.397 3.423; C -1.442 1.871 2.184; C -0.707 3.059 1.560; O -1.381 4.132 1.505; O 0.473 2.948 1.132; H -3.555 -1.081 -1.660; H -1.963 -0.823 -2.424; H -2.442 -2.965 -0.766; H -1.384 -2.741 0.631; H -3.482 -1.402 1.032; H -3.231 0.310 0.700; H -2.521 -0.353 2.999; H -1.329 -1.467 2.322; H -0.123 0.073 3.998; H 0.843 1.248 3.085; H -2.432 1.859 1.712; H -1.620 2.122 3.250; O 0.647 1.582 -1.275; H 0.696 2.232 -0.542; H -0.268 1.681 -1.649; O 3.699 -1.991 0.215; H 2.891 -1.561 0.586; H 3.469 -2.180 -0.725; O -4.612 3.995 -1.106; H -4.453 3.035 -1.292; H -3.725 4.385 -1.254; O -4.151 4.161 1.690; H -3.165 4.121 1.683; H -4.395 4.089 0.741; O 1.411 -1.123 6.094; H 2.085 -1.688 6.499; H 1.567 -1.206 5.118; O 0.613 -5.057 1.307; H 0.367 -4.666 0.444; H 1.405 -4.556 1.609; O 2.879 0.966 -2.752; H 3.191 1.791 -3.148; H 2.077 1.225 -2.241; O 2.904 -2.502 -2.401; H 2.850 -3.482 -2.392; H 1.962 -2.237 -2.234; O -1.807 4.456 -1.275; H -1.846 3.504 -1.533; H -1.703 4.432 -0.299; O 2.879 -3.721 2.277; H 3.289 -3.320 1.479; H 2.535 -2.928 2.755; O 1.037 4.977 -0.739; H 0.160 4.925 -1.165; H 0.938 4.345 0.010; O 2.156 -5.195 -2.130; H 1.322 -4.756 -1.810; H 2.537 -5.604 -1.338; O -6.088 -0.218 -0.572; H -5.344 0.326 -0.935; H -6.888 0.277 -0.802"}], "run_times": ["a search by a learned potential (OrbMol-v2, with a cheap continuum), with single points and forces by B3LYP-D4 in C-PCM water in PySCF, 5 runs (39 to 43 atoms): 2,287 to 4,223 s each on 16 vCPUs (AMD EPYC, Intel Xeon).", "relaxation of the likeliest forms by B3LYP-D4 in C-PCM water, in PySCF, 6 runs (39 to 42 atoms): 623 to 3,250 s each on 16 vCPUs (AMD EPYC).", "a search by a learned potential (OrbMol-v2, with a cheap continuum), with single points by B3LYP-D4 in C-PCM water in PySCF (3 atoms): 18 s on 8 vCPUs (AMD EPYC).", "relaxation of the likeliest forms by B3LYP-D4 in C-PCM water, in PySCF (3 atoms): 17 s on 4 vCPUs (AMD EPYC).", "vibrations by B3LYP-D4 in C-PCM water, in PySCF (3 atoms): 5 s on 4 vCPUs (AMD EPYC).", "def2-TZVPD single points in PySCF, in four functionals in SMD water, and in ωB97M-V also in C-PCM and a vacuum (3 atoms): 11 s on 4 vCPUs (AMD EPYC).", "def2-TZVPD single points in PySCF, in four functionals in SMD water, and in ωB97M-V also in C-PCM and a vacuum, 16 runs (33 to 39 atoms): 1,017 to 1,873 s each on 16 vCPUs (AMD EPYC, Intel Xeon).", "vibrations by B3LYP-D4 in C-PCM water, in PySCF, 12 runs (33 to 37 atoms): 897 to 2,507 s each on 32 vCPUs (AMD EPYC).", "a search of outer waters by a learned potential (OrbMol-v2, with a cheap continuum), 8 runs (69 to 73 atoms): 1,194 to 2,697 s each on 32 vCPUs (AMD EPYC, Intel Xeon).", "relaxation with outer waters by B3LYP-D4 in C-PCM water, in PySCF, 8 runs (69 to 73 atoms): 1,457 to 3,356 s each on 32 vCPUs (AMD EPYC, Intel Xeon).", "def2-TZVPD single points in PySCF, in three functionals in SMD water, 8 runs (69 to 73 atoms): 1,486 to 2,306 s each on 60 vCPUs (Intel Xeon).", "vibrations with outer waters by B3LYP-D4 in C-PCM water, in PySCF, 24 runs (72 to 73 atoms): 3,150 to 6,661 s each on 32 vCPUs (AMD EPYC, Intel Xeon).", "a search by a learned potential (OrbMol-v2, with a cheap continuum), with single points by B3LYP-D4 in C-PCM water in PySCF (39 atoms): 1,401 s on 16 vCPUs (Intel Xeon)."]}